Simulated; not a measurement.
{"formula": "GaZrBr7", "space_group": "Pc", "property": "effective masses", "method": {"name": "r²SCAN+rVV10 without spin–orbit coupling or phonons, as the bare bands' conductivity masses, averaged over each edge's carriers at 300 K", "program": "The DFT code and BoltzTraP2 26.3.1"}, "notes": ["A carrier's mass is the harmonic mean over directions.", "The distance to the next band is the least at one k-point, among the states within 0.1 eV of the edge.", "A density-of-states mass gives the effective density of states at 300 K, and can lie under the conductivity mass where a band isn't parabolic.", "Coordinates of k are in the reciprocal axes of the conventional cell.", "The remaining notes are on the crystal's structure and ground state.", "The gap of a halide in r²SCAN+rVV10 is typically 25 to 35% too narrow, by our tests."], "caution": "Some of these results are doubtful; see the notes after them.", "structure": {"cell": {"a": 6.729, "b": 6.235, "c": 15.298, "beta": 89.42}, "sites": [["Ga", "2a", 0, -0.1065, 0], ["Zr", "2a", 0.2104, 0.3092, 0.1506], ["Br", "2a", 0.0172, 0.484, 0.5025], ["Br", "2a", 0.0088, 0.466, 0.7512], ["Br", "2a", 0.3234, 0.048, 0.0055], ["Br", "2a", 0.3542, 0.0488, 0.2552], ["Br", "2a", 0.506, 0.4618, 0.6206], ["Br", "2a", 0.8196, -0.0078, 0.8822], ["Br", "2a", 0.8679, 0.0438, 0.131]], "relaxed_in": "r²SCAN+rVV10", "starting_structure": "a calculated one from the Open Quantum Materials Database"}, "values": {"electron_mass_mₑ": 5.0, "electron_masses_by_direction_mₑ": {"along b": 2.2, "at 26° from [101]": 9.2, "at 17° from [10−1]": 26}, "electron_density_of_states_mass_mₑ": 7.8, "effective_density_of_conduction_states_at_300_K_per_cm3": 5.5e+20, "conduction_bottom_at": "zone-boundary point k = (0.5, 0, 0)", "distance_to_the_next_conduction_band_eV": 0.0, "hole_mass_mₑ": 10, "hole_masses_by_direction_mₑ": {"along b": 9.1, "at 30° from the normal to the bc plane": 9.9, "at 6° from [101]": 11}, "hole_density_of_states_mass_mₑ": 7.8, "effective_density_of_valence_states_at_300_K_per_cm3": 5.5e+20, "valence_top_at": "zone-boundary point k = (0.5, 0, 0)", "distance_to_the_next_valence_band_eV": 0.0}, "ground_state": {"method": "r²SCAN+rVV10", "program": "dft", "energy_above_hull_meV_per_atom": 29, "magnetic_order": "none"}, "notes_on_the_results": {"notes": ["The remaining notes are on the crystal's structure and ground state.", "The crystal's relaxation moved far from the starting structure."], "on_the_method": {"known_error": "We have no test on bands as narrow as its electrons' and holes', whose masses depend strongly on the functional, and whose real carriers often hop as small polarons."}}, "run_times": {"this_property": ["r²SCAN+rVV10 single point with band energies, 5 runs (18 atoms, 18 k-points): from 27 s (bands at 260 k-points) to 2.6 min (bands at 320 k-points) on 16 vCPUs, summing to 5.9 min.", "BoltzTraP2, band interpolation and Boltzmann transport (18 atoms, 16 bands, 447 irreducible k-points): 4 s on 4 vCPUs (AMD EPYC).", "Together these used 94 vCPU-minutes."]}}